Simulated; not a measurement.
{"formula": "NiCO3", "space_group": "R-3c", "property": "relaxed structure and formation energy", "method": {"name": "r²SCAN+U (U = 2.4 eV on Ni)", "program": "dft", "known_error": "On oxides and halides with a U in our tests, it missed measured formation enthalpies by 0.03 eV per atom and volumes by 1% on average. Its competing phases and elements may have used any of our builds. Put on one zero, their energies agreed within 0.13 meV per atom in nine of ten, but about one magnetic run in fifty ended in another state."}, "notes": ["A learned potential took the relaxation's first steps, and DFT finished it. No distortion of lower symmetry was looked for, except any that an order of spins or orbitals brings, so the crystal may be unstable against one.", "The hull is built from a list of measured and predicted phases of these elements, in the same method. Most of those were relaxed by a learned potential and then loosely by DFT, which in a few left the potential's cell as it was.", "The energies of the metals with a U, and of O₂, F₂ and Cl₂, each have a shift that is fitted to measured formation enthalpies.", "The formation energy is relative to Ni's fitted energy, graphite and O₂'s fitted energy.", "Our list of phases has no other structure of this formula, so none was compared.", "In our tests on oxides of divalent Mn or Ni, the gap in r²SCAN with a U was mostly too narrow, by up to 1.8 eV.", "r²SCAN+U can choose the wrong magnetic order, or give one to a crystal that really has none."], "caution": "Some of these results are doubtful; see the notes after them.", "values": {"formation_energy_eV_per_atom": -1.506, "energy_above_hull_meV_per_atom": 0, "band_gap_eV": 4.06, "gap_is_direct": false, "least_direct_gap_eV": 4.13, "density_g_per_cm3": 4.38, "volume_Å3_per_atom": 9.0, "magnetic_order": "antiferromagnetic", "kind_of_order_is_decided_in_this_method": true, "net_moment_μB_per_formula_unit": 0.0, "dimensions_of_bonding": 3, "is_polar": false, "nearest_neighbours_Å": {"C–O": 1.28, "Ni–O": 2.08}, "neighbours": {"Ni": "6 O at 2.08 Å [NiO₆ octahedron]", "C": "3 O at 1.28 Å", "O": "1 C at 1.28 Å and 2 Ni at 2.08 Å"}, "shortest_distances_of_other_pairs_Å": {"Ni–Ni": 3.62}, "lowest_mixture_of_other_formulas": [{"formula": "CO2", "space_group": "Pa-3", "share_of_atoms": 0.6, "formation_energy_eV_per_atom": -1.463, "structure_is_from": "the Materials Project"}, {"formula": "NiO", "space_group": "Fm-3m", "share_of_atoms": 0.4, "formation_energy_eV_per_atom": -1.234, "structure_is_from": "the Materials Project"}], "energy_above_that_mixture_meV_per_atom": -135}, "measured": ["Measured at an unlisted temperature: a = 4.612 Å and c = 14.735 Å (Pertlik, Acta Crystallographica C, 1986; COD 9007712). The relaxed volume is 0.5% smaller. In the measured cell, the relaxed fractional coordinates put every atom within 0.01 Å of its measured place.", "The measured enthalpy of formation is −1.479 eV per atom, at 298.15 K, from its solubility in water, taken here to be of the form with space group R-3c (assessed by Wallner et al., Thermochimica Acta, 2002).", "The measured magnetic order is antiferromagnetic, with ferromagnetic sheets alternating along c, slightly canted, at 4.5 K, by neutron diffraction, on a powder (Plumier et al., Physical Review B, 1983).", "The measured ordered moment of its Ni atoms is 1.9 μB, at 4.5 K, by neutron diffraction, on a powder (Plumier et al., Physical Review B, 1983).", "The measured Néel temperature is 24 K, by magnetisation, on a powder (Pattanayak et al., arXiv:2310.19009, 2023).", "The measured direction of the moments is in the basal plane, at 4.5 K, by neutron diffraction, on a powder (Plumier et al., Physical Review B, 1983).", "The measured bulk modulus is 131 GPa, with its pressure derivative fixed at 4, at room temperature, by x-ray diffraction under pressure, on a powder (Zhang and Reeder, American Mineralogist, 1999).", "The measured standard entropy is 17.08 ± 0.4 J/(K·mol of atoms), at 298 K, from low-temperature heat capacities (quoted by Hummel and Thoenen, PSI Report TM-44-14-05, 2014).", "The measured refractive index is 1.721, for visible light polarised along c, by optical examination, on hydrothermally grown crystals (Isaacs, Mineralogical Magazine and Journal of the Mineralogical Society, 1963).", "The measured refractive index is 1.93, for visible light polarised in the basal plane, by optical examination, on hydrothermally grown crystals (Isaacs, Mineralogical Magazine and Journal of the Mineralogical Society, 1963).", "A measured enthalpy of formation is usually for about 298 K, and from the elements in their standard states. It includes zero-point motion and the heat that the compound and its elements take up from 0 K, which a calculated formation energy leaves out.", "A real order can be non-collinear, or repeat over a longer distance than any of the few arrangements that are calculated.", "An ordered moment that is measured by neutrons includes the orbital part, and in an antiferromagnet is lowered by zero-point fluctuations of the spins, while a calculated one is the spin within a sphere.", "Measured: density 4.389 g/cm³ (rhombohedral).", "Measured: density 4.3886 g/cm³ (calcite type, 299 K, X-ray).", "Measured: density 4.39 g/cm³ (calcite type).", "Measured: formation enthalpy -162.5 kcal/mol, or -1.409 eV/atom (298 K).", "Measured: formation enthalpy -1.376 eV/atom (298 K).", "Measured: formation enthalpy -664 kJ/mol (298 K).", "Measured: volume 8.98 Å³/atom (diffraction).", "Measured: volume 9.05 Å³/atom (diffraction)."], "structure": {"cell": {"a": 4.607, "c": 14.694}, "sites": [["Ni", "6b", 0, 0, 0], ["C", "6a", 0, 0, 0.25], ["O", "18e", 0.2787, 0, 0.25]], "relaxed_in": "r²SCAN+U (U = 2.4 eV on Ni)", "before_relaxation": {"source": "a measured one from the Crystallography Open Database", "space_group": "R-3c", "cell": {"a": 4.612, "c": 14.735}, "sites": [["Ni", "6b", 0, 0, 0], ["C", "6a", 0, 0, 0.25], ["O", "18e", 0.2799, 0, 0.25]]}}, "notes_on_the_results": {"notes": ["Through its 6 O, Ni shares corners with 6 Ni (Ni–O–Ni 121°) and 6 C. Through its 3 O, C shares corners with 6 Ni.", "The relaxed crystal is itself among the listed phases, one from the Materials Project, and the Materials Project or the COD lists a sample in its space group.", "In rougher runs, whose k-points may differ, another magnetic order lies only 1.8 meV per Ni above the one that is given, and has a gap in r²SCAN+U that is about 0.4 eV narrower.", "Occupations of the d shells' natural orbitals, out of 1 for each spin, with U = 2.4 eV on Ni: Ni, majority 1.00 × 3, 0.99 × 2 and minority 1.00 × 3, 0.13 × 2.", "The band gap is indirect, from the zone-boundary point k = (0.5, 0, 0.5) to a point near k = (0.02, 0.38, 0.44). The least direct gap lies at the zone-boundary point k = (0.5, 0, 0.5). Here k is in the reciprocal axes of the conventional cell."]}, "run_times": {"relaxation_and_ground_state": ["r²SCAN+U single point, 11 runs: from 6 s (10 atoms, 100 k-points, light settings) to 21 s (10 atoms, 448 k-points, spin-polarised) on 4 vCPUs (AMD EPYC), summing to 2.0 min.", "r²SCAN+U relaxation (10 atoms, 100 k-points, spin-polarised, 6 steps): 12 s on 4 vCPUs (AMD EPYC).", "r²SCAN+U single point with band energies, 2 runs (10 atoms, 448 k-points, spin-polarised): 8 s (bands at 67 k-points) and 11 s (bands at 140 k-points) on 16 vCPUs (AMD EPYC).", "Together these used 14 vCPU-minutes."]}}